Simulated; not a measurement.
{"formula": "BaTiO3", "space_group": "P4mm", "property": "point defect", "of": {"defect": "interstitial O"}, "method": {"name": "HSE06 supercell at one k-point, with the atoms relaxed from where r²SCAN left them after a search in PBEsol, and corrected for its size, with r²SCAN's changes of energy in a larger supercell of 130 atoms", "program": "VASP 6.6.1, with our DFT code for the band gap and the permittivities, and pydefect 0.10.1 for the correction", "known_error": "This sort of defect wasn't checked systematically, but donors' levels deeper than 0.1 eV were 0.3 eV from measured ones on average, and anion vacancies' 0.5 eV; those tests had no larger supercell and no relaxation in the hybrid."}, "notes": ["Charges from +2 to −2 were calculated, in a supercell of 60 atoms whose images lie 9.8 Å apart. There, at one mean-value k-point, away from Γ, VASP relaxed 23 defect structures with PBEsol, and then, with r²SCAN, the best at each charge that the defect held. A relaxation stops, often at its first step in the second functional, once it is predicted to gain under 4 meV more in the first or 8 meV in the second, and that gain is counted. One that runs out of steps may have up to 50 meV left. The size correction (after Kumagai and Oba) uses a static permittivity taken as 21 to over 200 by axis. In our DFT code's perturbation theory with r²SCAN a polar vibration is imaginary, at 129i cm⁻¹, so the crystal has no static permittivity of its own, and that vibration is taken as real and very soft.", "Each charge's spin was chosen in PBEsol, at a k-point that splits degenerate levels, so a higher one may be the true one. Only its likeliest places were calculated, so a lower one may have been missed. Only the nearest neighbours are listed, so longer bonds may be left out.", "In such a compound of Ti, HSE06's gap may be too wide as well as too narrow, and the levels' depths err with it.", "The remaining notes are on the crystal's structure and ground state.", "The gap in r²SCAN is typically 20 to 30% too narrow, by our tests."], "caution": "Some of these results are doubtful; see the notes after them.", "values": {"host_band_gap_eV": 3.35, "stable_charges": [1, 0, -2], "further_charges_may_be_stable": true, "transition_levels": [{"charges": "+1/0", "above_valence_band_eV": 0.67, "below_conduction_band_eV": 2.68}, {"charges": "0/-2", "above_valence_band_eV": 2.63, "below_conduction_band_eV": 0.72}], "capture_of_a_carrier": {"charge_before": 1, "captures": "electron", "zero_phonon_line_eV": 2.68, "relaxation_energy_eV": 1.16, "mean_phonon_energy_meV": 111, "huang_rhys_factor": 10.5, "classical_barrier_to_nonradiative_capture_eV": 0.5, "emission_peak_if_radiative_eV": 1.52, "emission_width_at_300_K_eV": 0.86}}, "structure": {"cell": {"a": 3.972, "c": 4.113}, "sites": [["Ba", "1a", 0, 0, 0], ["Ti", "1b", 0.5, 0.5, 0.4819], ["O", "1b", 0.5, 0.5, 0.0391], ["O", "2c", 0.5, 0, 0.5222]], "relaxed_in": "r²SCAN", "starting_structure": "a measured one from the Crystallography Open Database"}, "ground_state": {"method": "r²SCAN", "program": "our DFT code", "energy_above_hull_meV_per_atom": 0, "magnetic_order": "none"}, "notes_on_the_results": {"notes": ["By its imaginary polar vibration the perfect crystal would distort at 0 K, and these numbers are for the undistorted form.", "VASP then relaxed the perfect cell and six of the defect's structures in HSE06, on the same lattice. The perfect cell's atoms moved by up to 0.02 Å, which gained 0.09 eV, and the defect's structures were given the same moves beforehand. The valence-band top is the perfect cell's highest level, moved by r²SCAN's step from its k-point to the true top. The gap of 3.35 eV is HSE06's by our DFT code on r²SCAN's structure, plus the 0.04 eV by which relaxing widened it at the cell's k-point.", "With r²SCAN, VASP also relaxed the states that are stable or nearly so in a larger supercell, of 130 atoms whose images lie 12.6 Å apart, and corrected them likewise. That changed their energies by +0.04 eV at +1, +0.01 eV at 0, −0.06 eV at −1 and +0.15 eV at −2. HSE06 wasn't run in that cell, and its energies at those charges are given the same changes.", "Not every state passed its checks in the larger supercell: at a charge of +2, a carrier that was held in the first cell didn't stay localised there. So that cell gives no settled energy at a charge of +2. Any figure for that charge is only rough, and takes its change from the nearest states that passed, as +0.04 eV at +2.", "As the Fermi level rises through the gap, the defect's charge goes from +1 to 0, then −2. (+1/0) lies 0.67 eV above the valence-band top and 2.68 eV below the conduction-band bottom. (0/−2) lies 2.63 eV above the valence-band top and 0.72 eV below the conduction-band bottom. It takes more than one electron at once (negative U), and there the charge −1 lies 0.74 eV higher.", "At a charge of −2, it has 2 Ti at 1.90 Å, 1 O at 2.13 Å and 2 Ba at 2.41 Å, and one O atom has moved 0.9 Å away from it. At a charge of 0, it has 1 O at 1.41 Å, and one O atom has moved 0.7 Å away from it. At a charge of +1, with one unpaired electron and 79% of the atoms' spin on two O, it has 1 O at 1.30 Å, and one O atom has moved 0.7 Å away from it.", "At a charge of +2 it can rearrange, but the best such structure that was found seems to miss being stable by 0.43 eV (which isn't settled) where it comes nearest: it has 1 O at 1.28 Å.", "The defect's own relaxation in HSE06 gained 0.18 eV at +2, 0.10 eV at +1, 0.07 eV at 0, 0.02 eV at −1 and 0.07 eV at −2.", "At a charge of +1 the defect can capture an electron from the conduction-band bottom, which frees 2.68 eV. The atoms then move, by 2.0 amu^½ Å in mass-weighted distance, and give 1.16 eV to phonons, so the emission peaks at 1.52 eV. Of that relaxation, 0.38 eV is the correction for the cell's size, mostly for the ions' polarisation beyond it. The motion and its forces are only those within the cell. By the forces that set off that motion, the phonons' mean energy is 111 meV, and so the Huang–Rhys factor is 10. That makes the band 0.85 eV wide at half its height in the cold, and 0.86 eV at 300 K. The two states' parabolas cross 0.50 eV up, which is the classical barrier to capture without light. Any error in HSE06's gap passes into these energies. Stiff modes rule the phonons' mean energy, so the Huang–Rhys factor is a lower bound. In our one test, HSE06 put the emission of C in GaN 0.6 eV too low.", "Another form of this crystal is 2 meV per atom lower, so this one may be unstable to a distortion that this supercell can't hold."]}, "run_times": {"this_property": ["Our DFT code, r²SCAN single point (5 atoms, 128 k-points): 5 s on 4 vCPUs (AMD EPYC).", "Our DFT code, HSE06 single point (5 atoms, 128 k-points): 11 s on 16 vCPUs (AMD EPYC).", "Our DFT code, r²SCAN single point with band energies (5 atoms, 250 k-points, bands at 4 k-points): 5 s on 4 vCPUs (AMD EPYC).", "Our DFT code, r²SCAN DFPT Γ-point phonons, permittivity and Born charges with their ground state (5 atoms, 250 k-points, further k-points of its own for the field's response): 31 s on 4 vCPUs (Intel Xeon).", "pydefect, finite-size charge corrections, 41 runs: 2 to 8 s each on 4 vCPUs, summing to 2.3 min.", "Its runs, timed or not, include those on the perfect crystal, and the semilocal search for the defect's structures."]}}